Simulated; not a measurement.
{"material": "amorphous SiO₂/largely crystalline HfO₂ with an oxide layer of 50% V and 50% W", "family": "dipole layers between amorphous silica and largely crystalline hafnia", "design": {"dopant": "V", "codopant": "W", "share": 50}, "added_cations_1e14_per_cm2": {"V": 3.63, "W": 3.63}, "method": "Learned potentials made this structure. NEP89 quenched the two films, and PET-MAD relaxed them, and then, with every mass set to 25 u, melted the middle of the stack at 5000 K, held it at 3200 K for 4.5 ps, cooled it to 1400 K in 9 ps and then to 100 K, and relaxed it. r²SCAN at 500 eV (PAW, Γ point, dipole correction) then relaxed it for up to 12 steps, towards 0.12 eV/Å. Atoms tagged 0 stayed where the potentials put them, and those tagged 2 moved as one body. The undoped stacks' and crystalline oxides' values were calculated beforehand in the DFT code, with the same PAW files. A threshold shift is the vacuum step of a blank, which is the same stack with a layer of HfO₂, less this stack's. Each film's order is measured by the strongest Bragg peak of its outermost 12 cations, which is 1 in a perfect crystal. With only that many atoms, even a glass has a sizeable peak by chance. They are mostly atoms that are held during the melt, so either film can be less ordered nearer the layer. A cell counts only if a chain of bonds to oxygen joins the silica to the hafnia. By our own rule, a bond is within 1.25 times the sum of two covalent radii, or 3.1 Å for Ag, Cd, Hg, Tl, Pb, Bi and Po. This test wasn't applied to the blank's cells, or to those of the check against measurements.", "check_against_measurements": "This method missed its check: for six elements, differences between mean shifts were 0.32 V off, where 0.25 was allowed and predicting no change gives 0.44. That supports a large change's direction, and not its size. The other quantities are unchecked. No measured shift was compared for V. No measured shift was compared for W.", "limits": "There is no silicon channel, gate metal or fixed charge, and the layer was put at the interface by hand. The potentials have no explicit long-range electrostatics. PET-MAD's energies favour large dipoles more than r²SCAN's do, so it probably exaggerates differences between layers. The slab's free faces can set its gap. The melt's height is fixed by an assumed volume for each oxide, which the added thickness mostly repeats.", "zero_of_the_shifts": "The blank only adds HfO₂ to HfO₂, which should shift nothing, yet its vacuum step lies 0.26 ± 0.05 V from that of the stack with no layer, for an unknown cause. So the zero of these shifts is unsure by about that much, and those from the blank were mostly more negative than the measured ones. This layer's mean shift is negative from the blank and positive from the stack with no layer, so the calculation doesn't show which way it moves a threshold.", "threshold_shift_of_all_cells_V": {"mean": -0.227, "standard_error": 0.069, "cells": 107, "mean_from_the_stack_with_no_layer": 0.031}, "r2SCAN": {"vacuum_step_hafnia_less_silica_eV": 0.6, "slab_gap_eV": 0.811, "highest_filled_state_shares": {"Si": 0.0, "O": 0.96, "Hf": 0.04, "W": 0.0, "V": 0.0}, "lowest_empty_state_shares": {"Si": 0.01, "O": 0.28, "Hf": 0.0, "W": 0.04, "V": 0.66}, "threshold_shift_V": -2.073, "largest_force_left_eV_per_angstrom": 0.304, "dopants": {"V": {"effective_coordination_number": 3.52, "oxygen_bond_angstrom": 1.695, "share_of_its_oxygens_on_Si": 0.2, "share_of_its_oxygens_on_Hf": 0.33}, "W": {"effective_coordination_number": 4.37, "oxygen_bond_angstrom": 1.821, "share_of_its_oxygens_on_Si": 0.16, "share_of_its_oxygens_on_Hf": 0.58}}, "strongest_Bragg_peak_of_the_outermost": {"Hf": 1.0, "Si": 0.69}, "fewest_bonds_to_cut_to_part_the_films": 5, "Si_O_Si_bridges": 44, "oxygens_on_one_Si": 8, "O_O_bonds": 0}, "structure_from_the_learned_potentials": {"cell_angstrom": [10.5, 10.5, 30.0], "elements": "Si Si O O O O O Si O O Si O O O Si O O O Si O O Si Si O O O O Si O O O O Si O Si O Si O Si O O O O O Si O Si Si Si O O Si Si O O O O O O Si O O O O O Si O Si Si O Si O O O O Hf O Hf Hf Hf O O O O O O Hf Hf Hf O O O Hf Hf Hf O O O O O Hf O O O O Hf Hf O O Hf O Hf O O O Hf Hf O O O Hf Hf O O Hf O Hf Hf O Hf O Hf O O O O O O O O O O O O O O O O W O W W V O O O O V O O O W O O V V O O O O O O O O", "tags": "000111010100000011001001000110110001111011011111100000000101101100010110222122122112112112122112112122221111222212121212121111222122111111112222111111111111111111111111111111", "positions_angstrom": [[7.484, 8.54, 6.014], [7.099, 0.85, 6.003], [1.597, 6.34, 5.672], [5.125, 7.783, 13.362], [3.939, 4.136, 9.778], [8.659, 10.154, 11.747], [4.735, 9.194, 8.681], [1.747, 8.596, 11.378], [6.748, 2.186, 5.136], [0.502, 0.681, 10.977], [2.865, 2.581, 6.139], [6.34, 3.605, 7.247], [8.898, 7.745, 6.061], [1.711, 3.65, 5.702], [1.023, 4.974, 6.313], [5.766, 0.5, 6.902], [2.17, 4.628, 12.415], [8.088, 4.095, 12.866], [5.43, 6.338, 5.778], [4.28, 2.982, 5.499], [5.553, 4.242, 11.899], [6.027, 9.98, 8.153], [9.657, 0.68, 7.833], [9.798, 2.955, 11.26], [5.428, 6.012, 7.393], [2.886, 7.628, 7.629], [1.308, 4.886, 7.915], [1.757, 3.416, 13.441], [1.394, 6.1, 10.211], [9.919, 5.189, 6.122], [6.389, 0.392, 9.461], [10.243, 5.522, 12.164], [6.574, 5.019, 8.03], [10.076, 2.051, 8.627], [5.82, 3.424, 5.706], [1.638, 2.964, 9.934], [5.268, 0.688, 10.612], [0.132, 3.456, 13.658], [1.303, 5.868, 11.815], [6.456, 7.503, 5.348], [3.815, 4.732, 20.36], [9.928, 4.569, 9.435], [7.07, 8.876, 7.562], [1.912, 7.278, 12.333], [5.088, 4.984, 10.527], [6.43, 4.912, 9.615], [9.667, 4.027, 12.477], [1.285, 0.618, 12.43], [9.844, 10.04, 10.654], [3.097, 2.569, 7.738], [2.08, 8.963, 5.542], [1.762, 10.338, 6.373], [2.645, 7.499, 6.024], [8.332, 1.097, 7.022], [2.472, 10.2, 7.817], [7.482, 9.965, 5.202], [10.321, 6.966, 8.072], [2.629, 8.624, 10.028], [4.007, 6.961, 5.335], [0.456, 5.734, 8.967], [2.284, 9.842, 12.276], [2.395, 1.121, 5.618], [9.443, 10.129, 9.073], [3.971, 1.503, 10.025], [0.201, 0.15, 6.702], [9.241, 6.435, 6.951], [7.943, 5.784, 7.642], [0.011, 3.064, 9.786], [3.154, 8.936, 8.55], [0.175, 8.658, 10.957], [3.143, 2.776, 9.348], [5.884, 4.93, 5.05], [5.566, 4.203, 22.934], [5.569, 7.703, 22.927], [8.094, 0.71, 23.128], [8.026, 6.362, 19.643], [8.091, 7.708, 23.125], [4.31, 0.703, 24.511], [0.427, 7.63, 20.767], [9.56, 4.205, 24.523], [2.84, 7.7, 23.118], [1.222, 9.894, 16.636], [1.555, 5.891, 21.132], [0.319, 0.716, 22.93], [1.437, 2.522, 21.294], [6.817, 0.494, 18.96], [4.311, 4.201, 24.516], [8.02, 2.333, 15.876], [8.532, 8.11, 16.635], [5.6, 2.455, 24.891], [8.814, 6.258, 17.673], [0.315, 4.203, 22.94], [9.56, 7.706, 24.512], [9.765, 4.453, 17.543], [10.395, 4.173, 20.927], [3.16, 2.449, 24.946], [9.119, 8.194, 19.981], [5.898, 3.174, 18.98], [0.351, 9.458, 24.874], [8.044, 8.938, 14.875], [1.728, 9.454, 23.407], [0.318, 7.702, 22.929], [2.844, 0.706, 23.12], [3.161, 9.451, 24.932], [9.56, 6.019, 20.95], [0.383, 0.898, 20.873], [7.867, 2.206, 19.635], [6.272, 1.923, 16.691], [8.41, 5.961, 24.944], [9.563, 0.707, 24.514], [5.57, 0.713, 22.932], [1.724, 2.453, 23.42], [1.044, 5.396, 16.901], [5.599, 9.454, 24.878], [0.67, 0.81, 18.848], [6.976, 5.956, 23.416], [1.517, 7.298, 16.875], [8.091, 4.206, 23.137], [3.53, 6.48, 17.785], [3.161, 5.956, 24.942], [5.663, 4.35, 20.77], [6.978, 9.458, 23.415], [1.306, 7.292, 18.902], [3.2, 3.805, 17.835], [8.798, 10.398, 13.747], [6.766, 2.672, 21.253], [4.308, 7.7, 24.506], [1.723, 5.95, 23.419], [8.412, 9.457, 24.943], [2.393, 5.348, 19.203], [0.35, 5.958, 24.89], [6.976, 2.457, 23.422], [8.956, 0.287, 20.204], [6.005, 5.898, 18.984], [8.547, 4.301, 19.34], [6.849, 9.274, 21.158], [6.884, 5.843, 21.275], [3.693, 1.884, 16.422], [1.17, 9.49, 21.195], [5.512, 4.41, 16.645], [8.412, 2.456, 24.95], [5.599, 5.955, 24.883], [0.352, 2.453, 24.893], [2.84, 4.202, 23.134], [4.79, 10.021, 15.116], [0.219, 0.211, 13.551], [2.116, 1.968, 12.789], [5.719, 3.193, 14.314], [0.035, 0.516, 17.192], [0.732, 4.183, 19.113], [4.675, 8.331, 15.052], [7.67, 9.573, 19.667], [5.378, 8.032, 11.581], [7.734, 1.655, 13.802], [3.005, 7.849, 15.462], [5.731, 7.632, 16.375], [2.51, 3.709, 14.834], [5.157, 3.061, 17.384], [0.929, 2.284, 16.688], [4.922, 9.734, 11.299], [7.219, 8.156, 18.432], [6.564, 2.99, 12.868], [4.712, 8.316, 19.173], [8.774, 4.094, 15.858], [2.488, 2.993, 16.467], [5.115, 7.149, 18.184], [4.672, 6.538, 10.841], [6.912, 7.92, 11.331], [8.961, 2.271, 17.76], [9.43, 2.446, 20.931], [10.332, 7.758, 16.041], [9.179, 9.759, 17.646], [9.377, 0.857, 15.627], [5.952, 1.615, 11.773]]}, "structure_after_r2SCAN": {"cell_angstrom": [10.5, 10.5, 30.0], "elements": "Si Si O O O O O Si O O Si O O O Si O O O Si O O Si Si O O O O Si O O O O Si O Si O Si O Si O O O O O Si O Si Si Si O O Si Si O O O O O O Si O O O O O Si O Si Si O Si O O O O Hf O Hf Hf Hf O O O O O O Hf Hf Hf O O O Hf Hf Hf O O O O O Hf O O O O Hf Hf O O Hf O Hf O O O Hf Hf O O O Hf Hf O O Hf O Hf Hf O Hf O Hf O O O O O O O O O O O O O O O O W O W W V O O O O V O O O W O O V V O O O O O O O O", "tags": "000111010100000011001001000110110001111011011111100000000101101100010110222122122112112112122112112122221111222212121212121111222122111111112222111111111111111111111111111111", "positions_angstrom": [[7.484, 8.54, 6.014], [7.099, 0.85, 6.003], [1.597, 6.34, 5.672], [4.769, 7.838, 13.375], [3.907, 4.156, 9.726], [8.581, 10.201, 11.764], [4.735, 9.194, 8.681], [1.694, 8.638, 11.362], [6.748, 2.186, 5.136], [0.418, 0.729, 11.03], [2.865, 2.581, 6.139], [6.34, 3.605, 7.247], [8.898, 7.745, 6.061], [1.711, 3.65, 5.702], [1.023, 4.974, 6.313], [5.766, 0.5, 6.902], [2.043, 4.64, 12.424], [7.969, 4.192, 12.784], [5.43, 6.338, 5.778], [4.28, 2.982, 5.499], [5.445, 4.266, 11.863], [6.027, 9.98, 8.153], [9.657, 0.68, 7.833], [9.742, 3.01, 11.246], [5.428, 6.012, 7.393], [2.886, 7.628, 7.629], [1.308, 4.886, 7.915], [1.605, 3.461, 13.481], [1.369, 6.102, 10.211], [9.919, 5.189, 6.122], [6.372, 0.401, 9.455], [10.15, 5.591, 12.125], [6.574, 5.019, 8.03], [10.076, 2.051, 8.627], [5.82, 3.424, 5.706], [1.622, 2.954, 9.936], [5.247, 0.686, 10.613], [-0.026, 3.522, 13.655], [1.224, 5.903, 11.816], [6.456, 7.503, 5.348], [3.359, 5.081, 20.311], [9.916, 4.564, 9.4], [7.07, 8.876, 7.562], [1.835, 7.316, 12.315], [5.037, 5.012, 10.49], [6.404, 4.933, 9.609], [9.553, 4.105, 12.441], [1.197, 0.626, 12.488], [9.773, 10.084, 10.686], [3.097, 2.569, 7.738], [2.08, 8.963, 5.542], [1.762, 10.338, 6.373], [2.645, 7.499, 6.024], [8.332, 1.097, 7.022], [2.472, 10.2, 7.817], [7.482, 9.965, 5.202], [10.321, 6.966, 8.072], [2.601, 8.644, 10.023], [4.007, 6.961, 5.335], [0.448, 5.729, 8.964], [2.23, 9.886, 12.256], [2.395, 1.121, 5.618], [9.408, 10.155, 9.084], [3.949, 1.5, 10.019], [0.201, 0.15, 6.702], [9.241, 6.435, 6.951], [7.943, 5.784, 7.642], [-0.004, 3.064, 9.794], [3.154, 8.936, 8.55], [0.127, 8.706, 10.935], [3.126, 2.774, 9.348], [5.884, 4.93, 5.05], [5.074, 4.564, 22.984], [5.076, 8.065, 22.978], [7.602, 1.071, 23.178], [7.536, 6.702, 19.67], [7.599, 8.069, 23.175], [3.818, 1.064, 24.562], [-0.058, 7.986, 20.826], [9.067, 4.567, 24.573], [2.348, 8.062, 23.168], [0.966, 10.005, 16.976], [1.076, 6.237, 21.18], [-0.173, 1.078, 22.98], [0.959, 2.888, 21.342], [6.39, 0.864, 18.949], [3.819, 4.563, 24.567], [8.067, 2.578, 15.86], [8.135, 8.471, 16.677], [5.107, 2.817, 24.941], [8.352, 6.642, 17.683], [-0.177, 4.565, 22.99], [9.068, 8.068, 24.562], [9.385, 4.904, 17.583], [9.968, 4.528, 20.988], [2.668, 2.81, 24.996], [8.635, 8.545, 20.026], [5.496, 3.513, 18.976], [-0.141, 9.819, 24.924], [7.658, 9.223, 14.88], [1.236, 9.815, 23.457], [-0.175, 8.063, 22.98], [2.352, 1.068, 23.171], [2.669, 9.813, 24.982], [9.074, 6.348, 20.944], [-0.095, 1.258, 20.96], [7.437, 2.591, 19.647], [6.312, 2.314, 16.664], [7.918, 6.323, 24.995], [9.071, 1.069, 24.565], [5.078, 1.075, 22.982], [1.232, 2.815, 23.47], [0.576, 5.876, 16.986], [5.107, 9.816, 24.929], [0.362, 1.143, 18.964], [6.484, 6.317, 23.467], [1.117, 7.754, 16.946], [7.599, 4.568, 23.187], [3.073, 6.911, 17.801], [2.669, 6.318, 24.993], [5.174, 4.671, 20.821], [6.486, 9.819, 23.465], [0.851, 7.676, 18.983], [2.536, 4.228, 17.779], [8.683, 10.512, 13.789], [6.337, 3.015, 21.254], [3.816, 8.062, 24.557], [1.231, 6.312, 23.469], [7.92, 9.818, 24.993], [1.908, 5.756, 19.219], [-0.142, 6.32, 24.941], [6.483, 2.819, 23.472], [8.515, 0.651, 20.233], [5.549, 6.251, 18.939], [8.054, 4.635, 19.273], [6.387, 9.671, 21.178], [6.394, 6.164, 21.282], [3.62, 2.123, 16.742], [0.668, 9.84, 21.252], [5.01, 4.634, 16.543], [7.92, 2.817, 25.001], [5.107, 6.316, 24.934], [-0.141, 2.814, 24.944], [2.348, 4.564, 23.184], [4.246, 10.284, 14.845], [0.148, 0.142, 13.586], [1.977, 1.998, 12.874], [5.571, 3.265, 14.265], [-0.217, 0.737, 17.339], [0.274, 4.561, 19.152], [4.184, 8.589, 14.973], [7.221, 9.944, 19.693], [5.266, 8.017, 11.666], [7.679, 1.798, 13.776], [2.511, 8.138, 15.359], [5.18, 8.093, 16.402], [2.336, 3.795, 14.873], [5.026, 3.24, 17.312], [0.824, 2.306, 16.65], [4.915, 9.731, 11.292], [6.747, 8.538, 18.443], [6.467, 3.04, 12.852], [4.276, 8.64, 19.316], [8.653, 4.391, 15.809], [2.291, 3.163, 16.541], [4.672, 7.555, 18.236], [4.624, 6.565, 10.795], [6.815, 7.841, 11.64], [8.838, 2.532, 17.748], [8.973, 2.826, 20.949], [9.913, 8.154, 16.056], [8.825, 10.104, 17.722], [9.305, 0.995, 15.608], [5.903, 1.629, 11.77]]}, "notes_on_the_results": {"note": "This is one small cell. Its step scatters from cell to cell by 0.6 to 1.2 V, depending on the layer, so only the mean of many is a prediction. A state's shares are as the DFT code divides it among the atoms, and another division would give other shares. In 26 of the 107 cells in the mean, cutting 3 bonds or fewer would part the two films. The other 81 have a mean shift of −0.27 ± 0.08 V."}, "run_times": ["melt and quench of 2 cells with the learned potential PET-MAD, 64 runs (174 atoms): 2,150 to 5,982 s each on 4 vCPUs (AMD EPYC, Intel Xeon).", "r²SCAN relaxation, 128 runs (174 atoms): 134 to 1,128 s each on 16 vCPUs (AMD EPYC, Intel Xeon).", "HSE06 single point (174 atoms): 727 s on 16 vCPUs (AMD EPYC)."]}